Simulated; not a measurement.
{"formula": "Ba2BiCoO5", "space_group": "Cmc2_1", "property": "dielectric response", "method": {"name": "r²SCAN+U (U = 2.3 eV on Co) finite displacements for the vibrations and the Born charges, by forces and Berry phases, and HSE06 perturbation theory for the electronic permittivity, at 0 K, in its magnetic order and averaged over that order's domains", "program": "dft", "known_error": "In our tests of this method on magnetic insulators in which HSE06 gave a value, most of them with a U, the electronic permittivity was typically 5% from the measured one (12 crystals, whose mean errors reached 10%), and the static one typically 7% (15, many measured at room temperature, whose mean errors reached 21%)."}, "notes": ["Perturbation theory here doesn't take r²SCAN with spin, so the electronic permittivity is HSE06's, on the same structure.", "r²SCAN can greatly overstate the polar distortion of a salt of Pb or Bi, and the frequencies and the static permittivity may then be well off.", "The indices and the reflectance, at normal incidence, hold well below the gap and above the vibrations, and the polarisability is by Clausius and Mossotti's relation. A single permittivity is a mean over directions, and the single index and the reflectance follow from the mean electronic permittivity. The principal indices are listed lowest first, and the birefringence is their spread.", "Tensors have x along a and y in the plane of a and b, and a Born tensor is that of the atom at its site's listed position, with a row for each direction of the field. An element's sites are numbered in the structure's order.", "The listed frequencies are harmonic, at Γ and transverse, with each degenerate set given once, and a negative one is imaginary. Stability away from Γ wasn't calculated.", "The values leave out spin–orbit coupling.", "The remaining notes are on the crystal's structure and ground state.", "In our tests on oxides, the gap in r²SCAN with a U missed measured ones by 0.5 eV on average, and was about as often too wide as too narrow.", "r²SCAN+U can choose the wrong magnetic order, or give one to a crystal that really has none."], "caution": "Some of these results are doubtful; see the notes after them.", "structure": {"cell": {"a": 3.574, "b": 14.265, "c": 12.275}, "sites": [["Ba", "4a", 0, 0.0817, 0], ["Ba", "4a", 0, 0.1565, 0.3062], ["Bi", "4a", 0, 0.1964, 0.5827], ["Co", "4a", 0, 0.4542, 0.2425], ["O", "4a", 0, 0.0151, 0.6889], ["O", "4a", 0, 0.2625, 0.9626], ["O", "4a", 0, 0.3273, 0.2088], ["O", "4a", 0, 0.334, 0.6371], ["O", "4a", 0, 0.4875, 0.874]], "relaxed_in": "r²SCAN+U (U = 2.3 eV on Co)", "starting_structure": "a calculated one from the Alexandria database"}, "values": {"static_permittivity": null, "electronic_permittivity": 4.6, "ionic_permittivity": null, "refractive_index": 2.14, "principal_refractive_indices": [2.076, 2.088, 2.264], "birefringence": 0.188, "reflectance_below_the_gap": 0.132, "electronic_polarisability_Å3_per_formula_unit": 20.4, "static_permittivity_tensor": null, "electronic_permittivity_tensor": [[5.13, 0, 0], [0, 4.31, 0], [0, 0, 4.36]], "born_charges_e": [{"site": "Ba1", "mean": 2.87, "tensor": [[2.34, 0, 0], [0, 3.16, -0.02], [0, 0.83, 3.11]]}, {"site": "Ba2", "mean": 2.84, "tensor": [[2.49, 0, 0], [0, 3.05, -0.67], [0, 0.47, 2.97]]}, {"site": "Bi", "mean": 3.83, "tensor": [[5.66, 0, 0], [0, 2.98, -0.45], [0, -0.64, 2.86]]}, {"site": "Co", "mean": 3.27, "tensor": [[4.67, 0, 0], [0, 2.69, 0.63], [0, 1.24, 2.44]]}, {"site": "O1", "mean": -2.57, "tensor": [[-4.18, 0, 0], [0, -2.01, -0.46], [0, -0.16, -1.53]]}, {"site": "O2", "mean": -2.84, "tensor": [[-3.81, 0, 0], [0, -2.07, -0.13], [0, -0.38, -2.65]]}, {"site": "O3", "mean": -2.54, "tensor": [[-2.91, 0, 0], [0, -2.77, -0.27], [0, -0.69, -1.93]]}, {"site": "O4", "mean": -2.35, "tensor": [[-2.1, 0, 0], [0, -2.85, -0.61], [0, -0.07, -2.1]]}, {"site": "O5", "mean": -2.5, "tensor": [[-2.16, 0, 0], [0, -2.18, 0.21], [0, 0.4, -3.18]]}], "infrared_active_frequencies_cm-1": [-55, 49, 62, 68, 75, 78, 85, 99, 110, 114, 123, 127, 135, 141, 143, 152, 161, 176, 215, 228, 240, 241, 242, 255, 283, 304, 316, 316, 318, 324, 340, 365, 366, 394, 420, 421, 529, 540, 588, 588, 605, 640], "permittivity_that_each_adds": null, "other_optical_frequencies_cm-1": [-46, 55, 65, 92, 144, 242, 280, 314, 420], "highest_polar_longitudinal_frequency_cm-1": 657}, "ground_state": {"method": "r²SCAN+U", "program": "dft", "energy_above_hull_meV_per_atom": 76, "magnetic_order": "antiferromagnetic"}, "notes_on_the_results": {"notes": ["The static permittivity is too unsure to count as a result. A vibration at Γ is imaginary, at 55i cm⁻¹, so in r²SCAN+U the crystal would distort, unless zero-point motion or heat holds it. The ions' response holds only at a minimum. Moving the atoms along the vibration at 55i cm⁻¹ would lower the space group to Cc. From the electrons and the real vibrations alone, the static permittivity would be 42.2 along a, 13.8 along b and 16.9 along c, with a mean of 24.3. That leaves out a polar vibration that came out imaginary or at zero, so a real crystal's value may be far higher for a field along that vibration's dipole.", "The lowest optical vibration's kinetic energy is 55% Bi, 30% O and 12% Ba, and the highest one's 80% O and 19% Co.", "By site, the lowest vibration's kinetic energy is 55% Bi, 17% O2 and 10% Ba2.", "Where the gap without exact exchange is narrow or closed, as it is here, HSE06's electronic permittivity can be far off.", "For comparison, the crystal was relaxed again and calculated wholly in PBEsol, with a U of 3.32 eV on Co. Its volume there is 2.5% smaller. Its gap on the k-mesh is then 1.08 eV. That gives a mean electronic permittivity of 6.16 and a static one of 84.9, with the lowest vibration at 5 cm⁻¹. That relaxation, and any run in PBEsol with phonons or Berry phases, count in this record's times, but not in its values."]}, "run_times": {"this_property": ["r²SCAN+U finite-difference Γ-point phonons with their ground state (36 atoms, 40 k-points, spin-polarised): 72 min on 16 vCPUs (Intel Xeon).", "r²SCAN+U single point with Berry-phase polarisation, 55 runs (36 atoms, 90 k-points, spin-polarised): 2.2 to 7.6 min each on 16 vCPUs, summing to 3.9 h.", "HSE06 single point (36 atoms, 12 k-points, spin-polarised): 24 min on 16 vCPUs (Intel Xeon).", "HSE06 DFPT permittivity and Born charges with their ground state (36 atoms, 12 k-points, further k-points of its own for the field's response, spin-polarised): 30 min on 32 vCPUs (Intel Xeon).", "PBEsol+U single point, 3 runs (36 atoms, spin-polarised): from 19 s (20 k-points) to 71 s (90 k-points) on 16 vCPUs (Intel Xeon), summing to 1.9 min.", "PBEsol+U search for the lowest filling of the orbitals (36 atoms, 4 k-points, spin-polarised, light settings): 2.0 min on 4 vCPUs (Intel Xeon).", "PBEsol+U relaxation (36 atoms, 20 k-points, spin-polarised, 7 steps): 69 s on 16 vCPUs (Intel Xeon).", "PBEsol+U single point with band energies, 2 runs (36 atoms, 90 k-points, spin-polarised): 56 s (bands at 15 k-points) and 2.0 min (bands at 62 k-points) on 16 vCPUs (Intel Xeon).", "PBEsol+U DFPT Γ-point phonons, permittivity and Born charges with their ground state (36 atoms, 40 k-points, further k-points of its own for the field's response, spin-polarised): 13 min on 16 vCPUs (Intel Xeon).", "PBEsol+U DFPT Γ-point phonons with their ground state (36 atoms, 144 k-points, spin-polarised): 87 min on 16 vCPUs (Intel Xeon).", "Together these used 132 vCPU-hours."]}}